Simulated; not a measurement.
{"formula": "Rb2KAu3Sb2", "space_group": "R-3m", "property": "refractive index and optical absorption", "method": {"name": "r²SCAN+rVV10 by independent particles, moved to HSE06's gap, without excitons, local fields, phonons or spin–orbit coupling", "program": "dft", "known_error": "In our tests on 54 crystals with direct gaps over 1.2 eV, it missed the refractive index measured below the gap by 3% on average, while Abbe numbers were about a quarter too high, and absorption near the edge was often only half the measured."}, "notes": ["If p, d or f levels of Au and Sb form a band edge, spin–orbit coupling mixes them, which can brighten a weak or forbidden transition, though not one that parity forbids, and can shrink the spread between polarisations.", "The onsets share the error of HSE06's gap. In our tests on 150 semiconductors to which it gave 1 to 4 eV, HSE06 missed the measured gap by 0.3 eV on average, and was up to about 1 eV too narrow in ionic ones.", "Coordinates of k are in the reciprocal axes of the conventional cell.", "The remaining notes are on the crystal's structure and ground state.", "The gap in r²SCAN+rVV10 is typically 20 to 30% too narrow, by our tests."], "caution": "Some of these results are doubtful; see the notes after them.", "values": {"refractive_index_at_long_wavelengths": 3.02, "electronic_permittivity": 9.14, "refractive_index_at_589_nm": 4.27, "refractive_index_at_589_nm_by_polarisation": {"across c": 4.26, "along c": 4.3}, "birefringence_at_long_wavelengths": 0.027, "birefringence_at_589_nm": 0.041, "abbe_number": null, "onset_of_direct_absorption_at_1_per_μm_eV": 1.8, "onset_above_band_gap_eV": 0.25, "onset_of_direct_absorption_at_10_per_μm_eV": 2.17, "direct_absorption_at_589_nm_per_μm": 7.9, "efficiency_of_an_ideal_solar_cell_0.5_μm_thick_by_direct_absorption_percent": 22.8}, "structure": {"cell": {"a": 6.356, "c": 21.752}, "sites": [["Rb", "6c", 0, 0, 0.4198], ["K", "3a", 0, 0, 0], ["Au", "9d", 0.5, 0, 0.5], ["Sb", "6c", 0, 0, 0.2559]], "relaxed_in": "r²SCAN+rVV10", "starting_structure": "a calculated one from the Open Quantum Materials Database"}, "ground_state": {"method": "r²SCAN+rVV10", "program": "dft", "energy_above_hull_meV_per_atom": 26, "magnetic_order": "none"}, "notes_on_the_results": {"notes": ["Every transition is moved up by 0.25 eV, which makes the least direct gap 1.71 eV, as in HSE06. The band gap in HSE06 is 1.55 eV, and without phonons nothing is absorbed between the two.", "The transition across r²SCAN+rVV10's least direct gap, at the zone-boundary point k = (0, 0.5, 1), is weak: its Kane energy 2|p|²/m is 0.19 eV, as a mean over polarisations (0.28 across c and 0.00 along c). The first transition at that point whose mean Kane energy is 1 eV or more lies 0.64 eV higher.", "Some polarisation reaches 1 per μm at 1.79 eV, and at 2.14 eV all of them do, a spread of 0.36 eV. By axis, it is first reached at 1.79 eV across c and 2.14 eV along c.", "Up to 9 eV, the mean ε₂, smoothed by 0.1 eV, has a peak of 18 at 2.7 eV.", "Light of 589 nm lies above the direct gap, so the index there is the real part of a complex one, which we haven't tested and which can change fast with the wavelength. The mean index rises by 0.4275 from 656 to 486 nm, for an Abbe number of 7.7, which doesn't count, since the crystal absorbs at or near those wavelengths.", "Sunlight (AM1.5G) offers 27.4 mA/cm² above the band gap of 1.55 eV, of which a film 500 nm thick on a mirror, with no reflection at its front, absorbs 20.0 by direct transitions. With only the radiative loss of a perfect absorber with that gap, a film's efficiency would be 22.8%.", "Spin–orbit coupling, which is left out, narrows the least direct gap by 0.12 eV, and may move the onsets by as much."]}, "run_times": {"this_property": ["HSE06 single point with band energies (8 atoms, 108 k-points, bands at 3 k-points): 56 s on 16 vCPUs (Intel Xeon).", "r²SCAN+rVV10 single point with independent-particle optics (8 atoms, 108 k-points, 102 bands, k·p interpolation between the k-points): 78 s on 4 vCPUs (Intel Xeon).", "r²SCAN+rVV10 single point with independent-particle optics (8 atoms, 108 k-points, 1 k-point for the optics, 14 empty bands): 47 s on 4 vCPUs (Intel Xeon).", "Together these used 23 vCPU-minutes."]}}